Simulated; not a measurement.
{"formula": "Cs2TeO3", "space_group": "P321", "property": "relaxed structure and formation energy", "method": {"name": "r²SCAN+rVV10", "program": "dft", "known_error": "On compounds with a large volume per atom in our tests, it missed measured formation enthalpies by 0.06 eV per atom and volumes by 1.7% on average. Its competing phases and elements may have used one too. Put on one zero, their energies agreed within 0.13 meV per atom in nine of ten, but about one magnetic run in fifty ended in another state."}, "notes": ["A learned potential took the relaxation's first steps, and DFT finished it. No distortion of lower symmetry was looked for, except any that an order of spins or orbitals brings, so the crystal may be unstable against one.", "The values with spin–orbit coupling rest on a further run, with no atom moved. All the others leave it out.", "The hull is built from a list of measured and predicted phases of these elements, in the same method. Most of those were relaxed by a learned potential and then loosely by DFT, which in a few left the potential's cell as it was.", "A label such as Cs1 counts that element's sites, in the structure's order.", "The formation energy is relative to bcc Cs, trigonal Te and O₂ molecules.", "The gap in r²SCAN+rVV10 is typically 20 to 30% too narrow, by our tests."], "caution": "Some of these results are doubtful; see the notes after them.", "values": {"formation_energy_eV_per_atom": -1.666, "energy_above_hull_meV_per_atom": 0, "cohesive_energy_eV_per_atom": 3.77, "band_gap_eV": 3.82, "gap_is_direct": false, "least_direct_gap_eV": 3.98, "density_g_per_cm3": 4.76, "volume_Å3_per_atom": 25.64, "magnetic_order": "none", "formation_energy_with_spin_orbit_eV_per_atom": -1.658, "band_gap_with_spin_orbit_eV": 3.82, "least_direct_gap_with_spin_orbit_eV": 3.97, "dimensions_of_bonding": 3, "is_polar": false, "nearest_neighbours_Å": {"Te–O": 1.86, "Cs–O": 2.95}, "neighbours": {"Cs1": "6 O at 2.95 Å [CsO₆ octahedron, angles 85 to 106°]", "Cs2": "6 O at 3.10 Å", "Cs3": "9 O (3 at 3.11, 3 at 3.34 and 3 at 3.83 Å), 5 Te (1 at 3.75, 1 at 4.12 and 3 at 4.21 Å) and 3 Cs at 4.02 Å", "Te": "3 O at 1.86 Å and 8 Cs at 3.75 to 4.21 Å", "O": "1 Te at 1.86 Å and 5 Cs (4 at 2.95 to 3.34 and 1 at 3.83 Å)"}, "shortest_distances_of_other_pairs_Å": {"Cs–Cs": 3.93}, "lowest_mixture_of_other_formulas": [{"formula": "Cs4TeO5", "space_group": "I4", "share_of_atoms": 0.515, "formation_energy_eV_per_atom": -1.612, "structure_is_from": "OQMD"}, {"formula": "Cs2Te2O5", "space_group": "Pbca", "share_of_atoms": 0.436, "formation_energy_eV_per_atom": -1.519, "structure_is_from": "the Materials Project"}, {"formula": "Cs5Te3", "space_group": "I4/m", "share_of_atoms": 0.049, "formation_energy_eV_per_atom": -1.231, "structure_is_from": "the Materials Project"}], "energy_above_that_mixture_meV_per_atom": -113}, "structure": {"cell": {"a": 6.721, "c": 7.867}, "sites": [["Cs", "1a", 0, 0, 0], ["Cs", "1b", 0, 0, 0.5], ["Cs", "2d", "1/3", "2/3", 0.1342], ["Te", "2d", "1/3", "2/3", 0.6573], ["O", "6g", 0.14, 0.3898, 0.7653]], "relaxed_in": "r²SCAN+rVV10", "before_relaxation": {"source": "a calculated one from the Materials Project", "space_group": "P321", "cell": {"a": 6.79, "c": 7.999}, "sites": [["Cs", "1a", 0, 0, 0], ["Cs", "1b", 0, 0, 0.5], ["Cs", "2d", "1/3", "2/3", 0.1346], ["Te", "2d", "1/3", "2/3", 0.6631], ["O", "6g", 0.1464, 0.3908, 0.7688]]}}, "notes_on_the_results": {"notes": ["Another structure of this formula, one built by analogy with a form of K₂TeO₃, in space group P-3, is level with the crystal, and has nearly the same volume.", "No moments survive from a start with parallel spins.", "The band gap is indirect, from L to K. The least direct gap lies at a point near k = (0.36, 0.24, 0.46). Here k is in the reciprocal axes of the conventional cell."]}, "run_times": {"relaxation_and_ground_state": ["r²SCAN+rVV10 single point, 3 runs (12 atoms): from 10 s (18 k-points) to 19 s (144 k-points) on 4 vCPUs (AMD EPYC), summing to 46 s.", "r²SCAN+rVV10 relaxation (12 atoms, 36 k-points, 6 steps): 19 s on 4 vCPUs (AMD EPYC).", "r²SCAN+rVV10 single point with band energies (12 atoms, 36 k-points, bands at 40 k-points): 7 s on 16 vCPUs (AMD EPYC).", "r²SCAN+rVV10 single point with band energies, 3 runs (12 atoms, 36 k-points): from 12 s (bands at 15 k-points) to 16 s (bands at 26 k-points) on 4 vCPUs (AMD EPYC), summing to 41 s.", "r²SCAN+rVV10+SOC single point with band energies (12 atoms, 18 k-points, bands at 11 k-points): 14 s on 16 vCPUs (AMD EPYC).", "Together these used 13 vCPU-minutes."]}}